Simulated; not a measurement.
{"formula": "TiPtSn", "space_group": "F-43m", "property": "relaxed structure and ground state", "method": {"name": "HSEsol", "program": "dft", "in_general": "The crystal is relaxed with density functional theory in a plane-wave PAW code, using HSEsol, a hybrid of PBEsol with a quarter of exact exchange at short range, with spin. DFT starts from a learned potential's guess (PET-MAD or PET-OMat) where that lies near the starting structure, and from the starting structure too where the guess goes far. A few collinear magnetic orders are tried wherever a moment survives, and the relaxation keeps the starting symmetry unless such an order lowers it. All this is at 0 K, for perfectly ordered crystals, without zero-point energy, spin–orbit coupling, a Hubbard U or long-range dispersion forces. Here r²SCAN relaxes each crystal first and searches its magnetic orders. HSEsol then relaxes it again on a coarser k-mesh, and its energy is corrected to the usual mesh by the change that r²SCAN shows between the two. In HSE06, where we tested it, that leaves an error of about 2 meV per atom in an insulator, and up to 20 in a metal. Where both functionals give a crystal no moments and a gap of over 0.15 eV, and r²SCAN shows that the coarser mesh displaces its structure, that is corrected in the same way.", "caveats": ["HSEsol keeps HSE06's screening length, which HSE06's authors chose partly by its agreement with 13 solids' measured band gaps, and this crystal may have been among them."]}, "values": {"volume_Å3_per_atom": 19.12, "density_g_per_cm3": 10.47, "formation_energy_eV_per_atom": -0.998, "band_gap_eV": 1.36, "least_direct_gap_eV": 2.25, "magnetic_order": "none"}, "structure": {"cell": {"a": 6.122}, "sites": [["Ti", "4a", 0, 0, 0], ["Pt", "4c", 0.25, 0.25, 0.25], ["Sn", "4b", 0.5, 0.5, 0.5]], "relaxed_in": "HSEsol", "starting_structure": "a measured one from the Crystallography Open Database", "before_relaxation": {"space_group": "F-43m", "cell": {"a": 6.16}, "sites": [["Ti", "4a", 0, 0, 0], ["Pt", "4c", 0.25, 0.25, 0.25], ["Sn", "4b", 0.5, 0.5, 0.5]]}}, "measured": ["Measured at an unlisted temperature: a = 6.160 Å (Palstra et al., Journal of Magnetism and Magnetic Materials 67, 331, 1987; COD 1522660). The relaxed volume is 1.8% smaller."], "notes_on_the_results": {"notes": ["Relaxed TiPtSn: space group F-43m, 3 atoms in the primitive cell, 19.12 Å³ per atom, 10.47 g/cm³", "Neighbours: Ti has 4 Pt at 2.65 Å and 6 Sn at 3.06 Å. Pt has 4 Ti at 2.65 Å and 4 Sn at 2.65 Å. Sn has 4 Pt at 2.65 Å and 6 Ti at 3.06 Å.", "Formation energy: −0.998 eV per atom, from ω-Ti (space group P6/mmm, ferrimagnetic in the lowest state that our search found in HSEsol, unlike the real metal; HSEsol puts this form 27 meV per atom lower than hcp Ti), fcc Pt (space group Fm-3m, ferromagnetic in the lowest state that our search found in HSEsol, unlike the real metal) and grey Sn (space group Fd-3m).", "Magnetism: no moments.", "r²SCAN had relaxed the crystal to 19.75 Å³ per atom.", "Band gap (HSEsol): 1.36 eV, indirect, from Γ to X. The least direct gap is 2.25 eV, at a point near k = (0.29, 0.29, 0). On this structure r²SCAN's gap is 1.01 eV, and its least direct gap is 1.74 eV. Here k is in the reciprocal axes of the conventional cell."]}, "run_times": {"this_calculation": ["r²SCAN single point, 4 runs (3 atoms): from 6 s (9×9×9 k-mesh) to 9 s (6×6×6 k-mesh, spin-polarised) on 4 vCPUs (Intel Xeon), summing to 29 s.", "r²SCAN relaxation (3 atoms, 7×7×7 k-mesh, 5 steps): 4 s on 4 vCPUs (Intel Xeon 6975P-C).", "HSEsol relaxation (3 atoms, 5×5×5 k-mesh, 5 steps): 29 s on 16 vCPUs (Intel Xeon).", "r²SCAN single point with band energies, 2 runs (3 atoms, 6×6×6 k-mesh): 5 s (bands at 15 k-points) and 6 s (bands at 45 k-points) on 4 vCPUs (Intel Xeon).", "HSEsol single point with band energies (3 atoms, 7×7×7 k-mesh, bands at 2 k-points): 15 s on 16 vCPUs (Intel Xeon).", "Together these used 15 vCPU-minutes."]}}